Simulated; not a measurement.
{"property": "XPS core-level shifts at a defect", "host": "rutile TiO₂", "formula": "TiO2", "space_group": "P4_2/mnm", "defect": "Pt on a site of Ti", "symbol": "Pt_Ti(0)", "charge": 0, "series": ["Core-level shifts of the host's atoms around a guest on a site of Ti in rutile TiO₂"], "method": "Every value is calculated by DFT, and not measured, in the plane-wave PAW program VASP 6.6.1. The cell has 144 sites, on a lattice from r²SCAN in our DFT code, with one mean-value k-point, a cutoff of 410 eV and the PAW files O, Pt and Ti_sv. The start is the lowest state of this charge in an earlier search of many sites, shapes and spins, in r²SCAN and HSE06. Its relaxation is in the meta-GGA r²SCAN, as a closed shell. That state's bonds, charges and core levels are used to choose at most three atoms, within 5.5 Å of the defect. On that structure, r²SCAN, the screened hybrid HSE06 and the GGA PBEsol give each one's binding energy as the difference of two total energies (ΔSCF), without and with a whole core hole. Its electron leaves the cell, the valence electrons relax, and the atoms and the other core electrons are held. The hole has no spin, and there is no spin–orbit coupling. Such an energy holds a constant of the PAW file, so only its shift is given, from a reference in the same supercell. Our own code aligns each cell with the perfect one by its far atoms' core levels, and takes out the potential of a charged defect's images, as Kumagai and Oba's point charges (Phys. Rev. B 89, 195205) in the crystal's calculated static permittivity. Bader charges are from critic2, with the smooth valence density summed in the whole density's basins, so they can differ from all-electron ones. The warm-ups start from neutral atoms' density, which in a charged cell draws a harmless warning from VASP's mixer (BRMIX).", "definitions": "A positive shift is to a higher binding energy. It's that between two peaks of one sample, with one Fermi level, in the limit of few defects. A defect that moves the Fermi level also moves all the peaks together, which isn't counted. A charged defect's own potential is counted, with no screening by free carriers or by a nearby defect of the other sign. The initial-state part is from the Kohn–Sham core level in the ground state, and the screening part is the rest, which is negative where the electrons screen the hole better than at the reference. The final state is the one that an SCF with a closed shell reached, and there are no satellites, widths or intensities. Few atoms lie beside a dilute defect, so a shift doesn't show that its peak could be seen. A small v is a vacancy.", "lab_check": "This method missed its lab check, whose mark was a mean miss of 25%. On 36 shifts of a host's atom with one or two known bonds changed, r²SCAN's mean miss was 0.63 eV, or 56% of the measured shifts' mean size (59% in HSE06 and 52% in PBEsol). Of the 34 that were measured at 0.3 eV or more, it gave 33 the right sign and 1 almost no shift, but it gave the smaller shift of Si–H in silicon the wrong sign. All are lines of O, C, Si, Ge or As, so no metal's line was checked, and none was measured at a lone defect in a bulk crystal. They are of the same bond at a surface, at an interface or in a film, where its strain, screening and charge differ. Our shift was too large in 13 of the 14 where our defect was charged (mostly O–H), and too small in 15 of the 22 where it was neutral. On 6 shifts between two forms of a guest, mostly in heavily doped or implanted samples, r²SCAN's mean miss was 2.55 eV (89%), with every sign right. Most of that miss is from two shifts in SiO₂ between forms of opposite charge, which it made about 2.5 times too large.", "known_error": "In our tests in r²SCAN, a cell about twice as large moved 35 shifts at 16 charged defects by a mean 0.02 eV (1.5% of their mean size) and at most 0.08, and 12 shifts at 6 neutral ones by a mean 0.04 eV (6%) and at most 0.15, at a deep defect in silicon. A cutoff of 600 eV with harder PAW files for the light elements moved 20 shifts by a mean 0.01 eV (0.7%). Like atoms' core levels in the perfect cells differ by up to 0.04 eV, and mostly by under 0.01, so a shift of under 0.1 eV means little. Searching 47 defects again, with three times the random moves, found a state that was over 0.1 eV lower at 5 of their 154 stable charges (3%), all in oxides.", "notes": ["Pt's own line isn't given, as this defect is the reference for Pt's other forms in this crystal."], "lines": [{"line": "O 1s", "atom": "O2", "which": "the O whose bonds the defect changes most, or one of several such, which is on or near a site of its own, 2.0 Å from the nearest part of the defect", "neighbours_in_r²SCAN": "2 Ti at 1.95 to 1.96 Å and 1 Pt at 1.98 Å", "Bader_charge_in_r²SCAN_e": -1.05, "against": "the line of O in the perfect crystal", "shift_eV": {"r²SCAN": 0.36, "HSE06": 0.33, "PBEsol": 0.42}, "agreement_between_methods": "The three methods agree on the sign. They span 0.09 eV, or 24% of their mean size.", "parts_in_r²SCAN_eV": {"initial_state": 0.43, "screening": -0.07}, "alignment_and_images_included_in_r²SCAN_eV": 0.02, "reference_sites_in_r²SCAN": [{"neighbours": "3 Ti at 1.95 to 1.98 Å", "Bader_charge_e": -1.17}]}, {"line": "Ti 2p", "atom": "Ti17", "which": "of the Ti at and around the defect, the one with the largest initial-state shift, which is on or near a site of its own, 3.6 Å from the nearest part of the defect", "neighbours_in_r²SCAN": "6 O at 1.93 to 1.98 Å", "Bader_charge_in_r²SCAN_e": 2.33, "against": "the line of Ti in the perfect crystal", "shift_eV": {"r²SCAN": -0.09, "HSE06": -0.09, "PBEsol": -0.09}, "agreement_between_methods": "The three methods agree that it's within 0.1 eV of zero. They span 0.00 eV.", "parts_in_r²SCAN_eV": {"initial_state": -0.07, "screening": -0.02}, "alignment_and_images_included_in_r²SCAN_eV": 0.02, "reference_sites_in_r²SCAN": [{"neighbours": "6 O at 1.95 to 1.98 Å", "Bader_charge_e": 2.34}]}], "structure_in_r²SCAN": {"shape": "One Pt lies on a 6-fold site of Ti, with 6 O at 1.98 to 2.01 Å.", "largest_force_eV_per_Å": 0.04, "triplet_above_the_closed_shell_at_this_structure_and_k_point_eV": 1.88, "nearest_and_most_shifted_atoms": {"columns": "atom, x, y and z (Å from the defect's middle), Bader charge (e), and initial-state shift (eV; O 1s and Ti 2p) from its own site in the perfect crystal, or for one of the defect's own atoms from its reference", "rows": ["Pt1 0.000 0.000 0.000 +1.63 –", "O2 -1.403 -1.403 0.000 -1.05 +0.43", "O3 1.403 1.403 -0.002 -1.05 +0.43", "O4 0.916 -0.915 1.531 -1.04 +0.40", "O5 -0.915 0.916 1.531 -1.04 +0.40", "O6 0.915 -0.916 -1.532 -1.04 +0.40", "O7 -0.917 0.916 -1.531 -1.04 +0.40", "Ti8 0.004 0.011 -2.981 +2.34 -0.05", "Ti9 -0.005 -0.004 2.984 +2.34 -0.05", "O10 1.395 -3.189 0.000 -1.17 -0.02", "O11 -1.395 3.189 0.000 -1.17 -0.02", "O12 3.189 -1.395 0.000 -1.17 -0.02", "O13 -3.189 1.395 -0.001 -1.17 -0.02", "O14 1.402 1.401 2.957 -1.17 -0.03", "O15 -1.402 -1.402 2.958 -1.17 -0.04", "O16 -1.401 -1.402 -2.959 -1.17 -0.03", "Ti17 2.299 -2.301 -1.462 +2.33 -0.07", "Ti18 -2.303 2.308 -1.471 +2.33 -0.07"]}, "primitive_cell_Å": ["0.0000 0.0000 2.9532", "4.5962 0.0000 0.0000", "0.0000 4.5962 0.0000"], "supercell_matrix": [[3, 0, 2], [-3, 2, 0], [-3, 0, 2]], "nearest_image_Å": 12.8}, "run_times": ["r²SCAN relaxation in VASP, with core levels and a triplet's single point (144 atoms): 732 s on 16 vCPUs (AMD EPYC).", "r²SCAN relaxation of the perfect cell in VASP, with core levels and Bader charges (144 atoms): 364 s on 16 vCPUs (AMD EPYC).", "r²SCAN single point in VASP, and its Bader charges in critic2, 2 runs (144 atoms): 211 to 256 s each on 16 vCPUs (AMD EPYC, Intel Xeon).", "r²SCAN single points without a core hole and with each, in VASP, from a semilocal warm-up, 3 runs (144 atoms): 408 to 973 s each on 16 vCPUs (AMD EPYC, Intel Xeon).", "HSE06 single point without a core hole, in VASP, from a semilocal warm-up, 2 runs (144 atoms): 1,657 to 2,144 s each on 16 vCPUs (AMD EPYC, Intel Xeon).", "HSE06 single point with a core hole, in VASP, from a semilocal warm-up, 4 runs (144 atoms): 2,443 to 14,416 s each on 16 vCPUs (AMD EPYC, Intel Xeon).", "PBEsol single points without a core hole and with each, in VASP, from a semilocal warm-up, 3 runs (144 atoms): 265 to 639 s each on 16 vCPUs (AMD EPYC, Intel Xeon).", "PBEsol single point without a core hole, in VASP, from a semilocal warm-up (144 atoms): 177 s on 16 vCPUs (AMD EPYC)."]}